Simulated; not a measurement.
{"formula": "Na3HBrCl", "space_group": "P2_1/m", "property": "orbital make-up of the electronic states", "method": {"name": "r²SCAN+rVV10, with Löwdin's projections of the states", "program": "our DFT code", "known_error": "In our tests on 61 crystals, our DFT code and VASP agreed within 0.05 eV on a centre and 1 point on a share nine times in ten, but another choice of orbitals often changes a share by 10 to 60% of itself, and typically moves a centre by 0.1 eV, or by 0.3 for an early metal's d and 0.7 for a metal's p."}, "notes": ["Our DFT code projects the states on free atoms' orbitals, made orthogonal by Löwdin's method, and our own script averages over energy, so counts and shares are approximate.", "A shell's centre is the mean energy of the middle 80% of its filled states, over all its element's atoms, and its marks are the means around their 10% and 90% points. Its count includes its share of the bonds, so a formally empty shell has one too.", "Energies are from the valence-band top, and states are counted down to −12 eV, or −17 for Br 4p and Cl 3p. A shell may have gaps between its marks, so its centre is a mean and needn't be a level. Weight in a distant band can pull a mark far out, and the centre too.", "The shares of the highest filled and the lowest empty state are means over any states that are degenerate with them. Those within 0.3 eV can differ, since a flatter band nearby can outweigh that state.", "These states are calculated without spin–orbit coupling, which would split Br 4p.", "The remaining notes are on the crystal's structure and ground state.", "The gap in r²SCAN+rVV10 is typically 20 to 30% too narrow, by our tests."], "caution": "Some of these results are doubtful; see the notes after them.", "structure": {"cell": {"a": 8.096, "b": 4.062, "c": 8.862, "beta": 97.19}, "sites": [["Na", "2e", 0.0929, 0.25, 0.3555], ["Na", "2e", 0.3504, 0.25, 0.9735], ["Na", "2e", 0.6176, 0.25, 0.3403], ["H", "2e", 0.6141, 0.25, 0.0951], ["Br", "2e", 0.6579, 0.25, 0.6811], ["Cl", "2e", 0.1377, 0.25, 0.6639]], "relaxed_in": "r²SCAN+rVV10", "starting_structure": "a calculated one from the Alexandria database"}, "values": {"filled_shells": {"H 1s": {"electrons_per_atom": 1.6, "centre_eV": -0.43, "lower_mark_eV": -1.6, "upper_mark_eV": 0.0}, "Br 4p": {"electrons_per_atom": 5.7, "centre_eV": -2.42, "lower_mark_eV": -3.3, "upper_mark_eV": -1.9}, "Cl 3p": {"electrons_per_atom": 5.8, "centre_eV": -3.06, "lower_mark_eV": -3.7, "upper_mark_eV": -2.4}}, "shares_within_0.3_eV_of_the_valence_band_top_percent": {"H 1s": 85, "Cl 3p": 4, "Br 4p": 2, "the rest": 9}, "shares_within_0.3_eV_of_the_conduction_band_bottom_percent": {"H 1s": 6, "Cl 3p": 2, "Br 4p": 2, "the rest": 90}, "shares_of_the_highest_filled_state_percent": {"H 1s": 80, "Cl 3p": 6, "Br 4p": 2, "the rest": 11}, "shares_of_the_lowest_empty_state_percent": {"H 1s": 6, "Cl 3p": 2, "Br 4p": 1, "the rest": 91}}, "ground_state": {"method": "r²SCAN+rVV10", "program": "our DFT code", "energy_above_hull_meV_per_atom": 95, "magnetic_order": "none"}, "notes_on_the_results": {"notes": ["The rest of the states lies in shells that aren't named, such as most elements' outer s, or in no orbital, as between the atoms. At the conduction-band bottom it is so large that the named shells are a poor description. Most metals' empty p shells aren't projected on, so their neighbours' counts and shares take in part of that weight."]}, "run_times": {"this_property": ["Our DFT code, r²SCAN+rVV10 single point with density of states (12 atoms, 54 k-points, 686-point k-mesh for the density of states): 12 s on 16 vCPUs (AMD EPYC)."]}}